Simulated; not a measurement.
{"formula": "Sc4Sb2AsTe", "space_group": "P2/m", "property": "relaxed structure and formation energy", "method": {"name": "r²SCAN", "program": "dft", "known_error": "On compounds other than oxides and halides in our tests, it missed measured formation enthalpies by 0.06 eV per atom and volumes by 1.6% on average. Its competing phases and elements may have used any of our builds. Put on one zero, their energies agreed within 0.13 meV per atom in nine of ten, but about one magnetic run in fifty ended in another state."}, "notes": ["A learned potential took the relaxation's first steps, and DFT finished it. No distortion of lower symmetry was looked for, except any that an order of spins or orbitals brings, so the crystal may be unstable against one.", "The values with spin–orbit coupling rest on a further run, with no atom moved. All the others leave it out.", "The hull is built from a list of measured and predicted phases of these elements, in the same method. Most of those were relaxed by a learned potential and then loosely by DFT, which in a few left the potential's cell as it was.", "In our tests the cohesive energies of 22 transition metals missed by 0.4 eV per atom on average, and a compound carries its elements' errors in proportion.", "The states at the Fermi level are averaged over about 0.1 eV.", "A label such as Sc1 counts that element's sites, in the structure's order.", "Our list of phases has no other structure of this formula, so none was compared."], "values": {"formation_energy_eV_per_atom": -1.287, "energy_above_hull_meV_per_atom": 47, "cohesive_energy_eV_per_atom": 4.58, "band_gap_eV": 0.0, "states_at_fermi_level_per_eV_per_atom": 0.29, "unenhanced_sommerfeld_coefficient_mJ_per_K2_per_mol_of_atoms": 0.67, "density_g_per_cm3": 5.38, "volume_Å3_per_atom": 24.15, "magnetic_order": "none", "formation_energy_with_spin_orbit_eV_per_atom": -1.286, "band_gap_with_spin_orbit_eV": 0.0, "states_at_fermi_level_with_spin_orbit_per_eV_per_atom": 0.29, "dimensions_of_bonding": 3, "is_polar": false, "nearest_neighbours_Å": {"Sc–As": 2.79, "Sc–Sb": 2.86, "Sc–Te": 2.92}, "neighbours": {"Sc1": "2 As at 2.81 Å, 3 Sb (1 at 2.86 and 2 at 2.98 Å) and 1 Te at 2.92 Å", "Sc2": "1 As at 2.79 Å, 3 Sb (2 at 2.86 and 1 at 2.98 Å) and 2 Te at 2.93 Å", "Sb1": "6 Sc at 2.86 Å [octahedron, angles 86 to 94°]", "Sb2": "6 Sc at 2.98 Å [octahedron, angles 87 to 93°]", "As": "6 Sc (2 at 2.79 and 4 at 2.81 Å) [AsSc₆ octahedron, angles 87 to 93°]", "Te": "6 Sc (2 at 2.92 and 4 at 2.93 Å) [TeSc₆ octahedron, angles 86 to 94°]"}, "shortest_distances_of_other_pairs_Å": {"Sc–Sc": 3.86}, "lowest_mixture_of_other_formulas": [{"formula": "ScSb", "space_group": "Fm-3m", "share_of_atoms": 0.5, "formation_energy_eV_per_atom": -1.121, "structure_is_from": "the Materials Project"}, {"formula": "Sc2AsTe", "space_group": "P6_3/mmc", "share_of_atoms": 0.5, "formation_energy_eV_per_atom": -1.547, "structure_is_by_analogy": true}], "energy_above_that_mixture_meV_per_atom": 47}, "structure": {"cell": {"a": 7.082, "b": 4.08, "c": 7.081, "beta": 109.25}, "sites": [["Sc", "2m", 0.2328, 0, 0.7382], ["Sc", "2n", 0.2356, 0.5, 0.252], ["Sb", "1a", 0, 0, 0], ["Sb", "1e", 0.5, 0.5, 0], ["As", "1f", 0, 0.5, 0.5], ["Te", "1g", 0.5, 0, 0.5]], "relaxed_in": "r²SCAN", "before_relaxation": {"source": "a calculated one from the Alexandria database", "space_group": "P2/m", "cell": {"a": 7.087, "b": 4.084, "c": 7.088, "beta": 109.27}, "sites": [["Sc", "2m", 0.2324, 0, 0.737], ["Sc", "2n", 0.236, 0.5, 0.2532], ["Sb", "1a", 0, 0, 0], ["Sb", "1e", 0.5, 0.5, 0], ["As", "1f", 0, 0.5, 0.5], ["Te", "1g", 0.5, 0, 0.5]]}}, "notes_on_the_results": {"notes": ["Through its 2 As and 1 Te, Sc1 shares edges with 3 Sc, and corners with 9 Sc (Sc–As/Te–Sc 89 to 180°). Through its 1 As and 2 Te, Sc2 shares edges with 3 Sc, and corners with 9 Sc (Sc–As/Te–Sc 88 to 180°). That count leaves out Sb.", "The formation energy is relative to hcp Sc (ferromagnetic in r²SCAN, unlike the real metal; the moments lower that metal by about 40 meV per Sc atom), rhombohedral Sb, black As (not its usual form) and trigonal Te.", "No lower state came from starting with parallel spins."]}, "run_times": {"relaxation_and_ground_state": ["The learned potential PET-MAD, first guess at the structure, which DFT may not use (8 atoms): 10 s on 4 vCPUs (AMD EPYC).", "r²SCAN single point, 4 runs (8 atoms): from 10 s (168 k-points, light settings) to 16 s (168 k-points, spin-polarised, light settings) on 4 vCPUs (AMD EPYC), summing to 54 s.", "r²SCAN single point (8 atoms, 432 k-points): 13 s on 16 vCPUs (AMD EPYC).", "r²SCAN relaxation (8 atoms, 224 k-points, 4 steps): 12 s on 16 vCPUs (AMD EPYC).", "r²SCAN single point with band energies (8 atoms, 240 k-points, bands at 298 k-points): 11 s on 16 vCPUs (AMD EPYC).", "r²SCAN single point with density of states (8 atoms, 96 k-points, 768-point k-mesh for the density of states): 10 s on 16 vCPUs (AMD EPYC).", "r²SCAN+SOC single point with density of states (8 atoms, 96 k-points, 768-point k-mesh for the density of states): 28 s on 16 vCPUs (AMD EPYC).", "Together these used 24 vCPU-minutes."]}}